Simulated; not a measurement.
{"formula": "CuSn4", "space_group": "P4/mmm", "property": "optical response and colour of a metal", "method": {"name": "r²SCAN", "program": "dft", "known_error": "In our tests on 21 metals, its reflectance near 633 nm missed the measured one by 4 percentage points in the median, but by 19 to 28 in copper, TiN and AuAl₂, and in an earlier test by 38 in VN."}, "notes": ["The spectrum is that of independent particles, without local fields or spin–orbit coupling. The free electrons' damping isn't calculated, but taken as 0.1 eV. The transitions between bands are smeared by 0.1 eV, and their lifetimes, which would smooth peaks and dips, are left out.", "A reflectance is a flat surface's at normal incidence, and the colour is that of its mirror reflection in daylight. They and ε are means over polarisations. The film is free-standing and has that mean ε, and the sunlight is AM1.5G. The sphere is far smaller than the wavelength, and a value for a range is a mean over photon energy.", "r²SCAN puts the filled d bands of Cu too high, so any transitions from them begin too low, in a true metal by some tenths of an eV.", "The lowest plasmon is taken as the first energy at which ε₁ rises through zero with an ε₂ under 2, or under 5 if that zero is sharp. The strongest peak of energy loss can lie far higher. Over 8 eV ε₁ often grazes zero, so the plasmon can be many eV wide, and another zero could have counted. Its energy hasn't been tested against measurement.", "The remaining notes are on the crystal's structure and ground state.", "r²SCAN puts grey tin, the reference for Sn, about 0.1 eV per atom too far below white tin, the metal (against the real difference in Mehl et al., arXiv:2010.07168). So a metal's formation energy can be about 0.1 eV too high for each Sn atom, as our fit to measured intermetallics also finds, with a wide scatter. That changes its energy above the hull only where elemental Sn is a competing phase."], "values": {"unscreened_plasma_energy_of_free_electrons_eV": 8.8, "least_unscreened_plasma_energy_over_polarisations_eV": 8.68, "polarisation_of_plasmon_and_onset": "none, as they are those of the mean ε", "lowest_plasmon_eV": 13.64, "interband_onset_eV": null, "reflectance_percent": {"450 nm": 85, "550 nm": 87, "633 nm": 87, "650 nm": 87}, "permittivity_at_633_nm": {"ε1": -32, "ε2": 15}, "interband_ε2": {"0.5 eV": 98, "0.75 eV": 49, "1 eV": 49, "1.25 eV": 36, "1.5 eV": 30, "2 eV": 14, "3 eV": 4.2, "5 eV": 5.2}, "plasmonic_quality_−ε1/ε2_at_633_nm": 2.1, "colour_CIELAB": {"L*": 95, "a*": -1, "b*": 1, "C*": 1}, "sunlight_absorbed_by_an_opaque_piece_percent": 14, "daylight_through_a_10_nm_film_percent": 20, "width_of_hyperbolic_range_eV": 0.0, "absorption_of_a_small_sphere_in_water_um2_per_um3": {"400 to 700 nm": 7.7, "700 to 1350 nm": 1.4}, "mean_interband_ε2_from_800_to_2500_nm": 48}, "structure": {"cell": {"a": 4.418, "c": 6.374}, "sites": [["Cu", "1a", 0, 0, 0], ["Sn", "4i", 0, 0.5, 0.2618]], "relaxed_in": "r²SCAN", "starting_structure": "a calculated one from the Alexandria database"}, "ground_state": {"method": "r²SCAN", "program": "dft", "energy_above_hull_meV_per_atom": 129, "magnetic_order": "none"}, "notes_on_the_results": {"notes": ["The free electrons' plasma energy is 8.80 eV (8.7 across c and 9.1 along c). With the transitions between bands, the lowest plasmon lies at 13.64 eV, where the mean ε₁ rises through zero and ε₂, with the free electrons' part, is 0.28.", "Up to 8 eV, the mean ε₂ of the transitions between bands has a local peak of 7.7 at 4.2 eV. It is already over 1 at 0.3 eV, the lowest energy that is looked at, so no onset is given. A clear window, in which it stays under 1 just above the plasmon, is looked for only where the plasmon lies under 5 eV.", "At 633 nm, depending on the polarisation, it reflects 86% across c and 88% along c, a contrast of 3 points by the unrounded values.", "Between 0.5 and 5 eV, a small sphere of it in water absorbs with its most prominent peak at 3.64 eV, where its cross-section for each volume is 69 μm² per μm³ and ε is −4.5 + 5.3i for the polarisation that absorbs most. By 5 eV that cross-section has risen further, to 90. The sphere's plasmon needs ε₁ near −3.5 and a small ε₂.", "The remaining notes are on the crystal's structure and ground state.", "The crystal's relaxation began in space group P4/nbm with 10 atoms in the primitive cell, and ended within 0.03 Å of the higher symmetry of space group P4/mmm."]}, "run_times": {"this_property": ["r²SCAN single point with independent-particle optics (5 atoms, 490 k-points, 245-point k-mesh for the optics, 75 bands, k·p interpolation between the k-points): 1.7 min on 4 vCPUs (Intel Xeon)."]}}